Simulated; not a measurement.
{"formula": "CsUIrO6", "space_group": "Imma", "property": "effective masses", "method": {"name": "r²SCAN without spin–orbit coupling or phonons, as the bare bands' conductivity masses, averaged over each edge's carriers at 300 K", "program": "The DFT code and BoltzTraP2 26.3.1", "known_error": "Our tests don't cover masses that fail their checks, or that are from a gap under 0.1 eV."}, "notes": ["Carrier masses, by BoltzTraP2 on the DFT code's bands in r²SCAN without spin–orbit coupling, whose gap is 0.08 eV. They are averaged over the carriers in all of a band edge's valleys at 300 K, with one relaxation time. Below, k is in the reciprocal axes of the conventional cell. The figures in these notes are only a guide, and aren't given as values.", "In reality an actinide's 5f bands are much changed by spin–orbit coupling and by correlation, which are left out, so the figures for any edge that is made of them are only a rough guide.", "The remaining notes are on the crystal's structure and ground state.", "The magnetic orders were compared without spin–orbit coupling, which is strong on Ir, and can change which is lowest.", "r²SCAN can choose the wrong magnetic order, or give one to a crystal that really has none."], "caution": "Some of these results are doubtful; see the notes after them.", "values": {"electron_mass_mₑ": null, "hole_mass_mₑ": null}, "structure": {"cell": {"a": 7.192, "b": 7.871, "c": 10.664}, "sites": [["Cs", "4e", 0, 0.25, 0.6162], ["U", "4a", 0, 0, 0], ["Ir", "4c", 0.25, 0.25, 0.25], ["O", "4e", 0, 0.25, 0.2922], ["O", "4e", 0, 0.25, 0.9244], ["O", "16j", 0.2047, 0.0727, 0.1232]], "relaxed_in": "r²SCAN", "starting_structure": "a calculated one from the Alexandria database"}, "ground_state": {"method": "r²SCAN", "program": "dft", "energy_above_hull_meV_per_atom": 18, "magnetic_order": "antiferromagnetic"}, "notes_on_the_results": {"notes": ["Electrons, whose edge lies at a point near k = (0, 0.22, 0): 0.45 mₑ along a, 5.04 along c and 8.02 along b, with a harmonic mean of 1.17. Their density-of-states mass, with all bands and valleys, is 4.46 mₑ. At the edge's own wavevector, the next band of its spin lies 0.84 eV higher. Among the states within 0.1 eV of the edge, that vertical distance falls to zero.", "Holes, whose edge lies at a point near k = (0.15, 0, 0.12): 1.03 mₑ along b, 2.97 along c and 4.40 along a, with a harmonic mean of 1.96. Their band comes within 0.02 eV of that edge at a point near k = (0.15, 0, 0.15). Their density-of-states mass, with all bands and valleys, is 3.28 mₑ. At the edge's own wavevector, the next band of its spin lies 0.27 eV lower. Among the states within 0.1 eV of the edge, that vertical distance falls to about 0.13 eV.", "With a gap under 0.1 eV the masses are unsure, since a slight error in the levels could close it, or change a light mass greatly.", "The remaining notes are on the crystal's structure and ground state.", "Without a U, the gap in r²SCAN of a compound with moments on an open d shell can be several times too narrow."]}, "run_times": {"this_property": ["r²SCAN single point with band energies, 7 runs (18 atoms, 300 k-points, spin-polarised): from 35 s (bands at 199 k-points) to 2.5 min (bands at 270 k-points) on 16 vCPUs, summing to 9.8 min.", "BoltzTraP2, band interpolation and Boltzmann transport (18 atoms, 10 bands, 778 irreducible k-points): 36 s on 4 vCPUs (AMD EPYC).", "Together these used 2.7 vCPU-hours."]}}